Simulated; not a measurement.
{"formula": "CrRu2Zn", "space_group": "P4/mmm", "property": "magnetic ground state among collinear orders", "method": {"name": "r²SCAN", "program": "dft", "known_error": "On metals of V to Ni other than oxides and halides in our tests, it told rightly whether a magnet has a net moment or is an antiferromagnet in 82 of 96, made strong magnets' net moments 14% too large on average, and gave moments to 13 of 22 that have no magnetic order. Its competing phases and elements may have used any of our builds. Put on one zero, their energies agreed within 0.13 meV per atom in nine of ten, but about one magnetic run in fifty ended in another state."}, "notes": ["The moments are spins alone, and a site's is that within a sphere whose radius is about 0.4 of its atom's shortest bond.", "The polarisation is averaged over about 0.1 eV.", "Moments that are too large can reverse the polarisation's sign, as they do in iron.", "r²SCAN puts the magnetic metals Cr, Fe and Co too low in energy beside many of their compounds, so one that has been made can seem unstable, most of all where that element is among its competing phases.", "In our tests r²SCAN made most magnetic metals' net moments too large, a few by over half. A weak moment can be several times too large, and even a large one may not be real."], "caution": "Some of these results are doubtful; see the notes after them.", "structure": {"cell": {"a": 2.922, "c": 6.131}, "sites": [["Cr", "1a", 0, 0, 0], ["Ru", "2h", 0.5, 0.5, 0.2408], ["Zn", "1b", 0, 0, 0.5]], "relaxed_in": "r²SCAN", "starting_structure": "a calculated one from the Alexandria database"}, "values": {"magnetic_order": "ferromagnetic", "kind_of_order_is_decided_in_this_method": false, "net_moment_μB_per_formula_unit": 0.88, "magnetisation_T": 0.2, "site_moments_μB": {"Cr": 1.58, "Ru": -0.36}, "spin_polarisation_at_fermi_level_percent": 56, "list_of_orders": [{"order": "parallel spins", "energy_meV_per_magnetic_atom": 0}, {"order": "spins opposed in none of the Cr–Cr pairs at 2.92 Å and all at 6.13 Å", "energy_meV_per_magnetic_atom": 0.9}, {"order": "spins opposed in half of the Cr–Cr pairs at 2.92 Å and all at 6.13 Å", "energy_meV_per_magnetic_atom": 23}, {"order": "spins opposed in 1/4 of the Cr–Cr pairs at 2.92 Å and all at 6.13 Å", "energy_meV_per_magnetic_atom": 30}, {"order": "spins opposed in all of the Cr–Cr pairs at 2.92 Å and all at 6.13 Å", "energy_meV_per_magnetic_atom": 75}]}, "ground_state": {"method": "r²SCAN", "program": "dft", "energy_above_hull_meV_per_atom": 83}, "notes_on_the_results": {"notes": ["By their coarse meshes of k-points, the list's energies can be several meV off.", "The magnetic order is undecided, since the lowest states are too close to rank with confidence. One of them has opposed spins and no net moment, and the values are for another. The opposed moments on Ru are too small to count in the order's name, and over 0.5 μB they would make it ferrimagnetic.", "This is the lowest state found from 15 collinear starts. The list's distances and energies, per Cr, are from rougher runs with fewer k-points, on the structure relaxed from parallel spins. With the two compared states relaxed and with the full k-points, the best other state lies 0.8 meV per Cr higher. The list leaves out further states, from +32 up."]}}